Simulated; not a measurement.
{"molecule": "VBr3", "what": "The cross section and rate for the ionisation of vanadium tribromide by electrons, with its polarisability, in the gas", "formula": "Br3V", "about": "Each species is calculated as one molecule in vacuum, in its lowest form found. Molecules are chosen to fill series, and some have never been made.", "series": ["The ions of MBr3, in the gas", "The ions of VX3, in the gas", "The ions of VBrₙ, in the gas"], "method": {"structure": "The lowest form found of the neutral, a triplet, from starts that the learned potential OrbMol-v2 proposed. It was relaxed in ωB97X-D3(BJ), in PySCF.", "cross_section": "The binary-encounter-Bethe (BEB) model of Kim and Rudd (Phys. Rev. A 50, 3954), a formula with no fitted constant, on the binding and kinetic energies of Hartree–Fock orbitals from PySCF 2.15.1. Those are in def2-TZVP. The level with the largest share (58%) of the orbital that ωB97X-D3(BJ)'s ion lacks is moved to ωB97M-V's vertical ionisation energy, as is any that lies above that, and the others keep Hartree–Fock's energies, which are often too deep. The rates depend strongly on those levels, so they're rougher than the peak. It's the total over all the ions that a collision gives, but leaves out excitation followed by autoionisation. Orbitals of like energies are listed together. Atoms beyond Ne have that basis uncontracted, and SBKJC core potentials, after Huo and Kim (Chem. Phys. Lett. 319, 576). Ionisation from those cores is left out.", "on_G₀W₀'s_levels": "The same sum, on ωB97X-D3(BJ)'s orbitals in that basis, with their binding energies from PySCF's G₀W₀ (density-fitted, by analytic continuation), and with no level moved. Each estimates a band of the photoelectron spectrum, without spin–orbit coupling, though beyond about 20 eV a real band often breaks up into satellites. Levels that DFT puts deeper than 40 eV only keep DFT's energies, and are marked so. A level's make-up is Löwdin's, in the free atoms' orbitals. Each spin has levels of its own, which only roughly stand for the ion's multiplets.", "dipole_and_polarisability": "ωB97M-V without its VV10 term, in PySCF, with all electrons in x2c-TZVPPall and diffuse functions. The polarisability is the electronic part alone, from the dipole in small static fields."}, "checks_against_measurements": ["On 1 measured peak cross section of a transition metal's compound, BEB on Hartree–Fock's levels is off by 0.30 Å² (2.0%), but that is too few to judge. BEB on G₀W₀'s levels is off by 9.7%.", "The rates, and the cross sections away from the peak, aren't checked.", "On 23 measured first photoelectron bands of transition metals' compounds (mostly closed shells), G₀W₀ is off by a mean of 0.25 eV (2.6%) and at most 0.7 eV, which passes the limit of 5% that was set beforehand. Their deeper levels aren't checked.", "On 16 measured polarisabilities (of hydrides, halides, three metallocenes and OsO4), ωB97M-V is off by a mean of 0.31 Å³ (3.6%), which passes the limit of 6% that was set beforehand, as do its trends. It had no case like this one, so this counts as unchecked."], "doubts": ["Some of these results are doubtful; see the notes after them."], "vertical_ionisation_energy_eV": {"ωB97M-V": 9.47, "PBE0-D3(BJ)": 9.12, "r²SCAN-D4": 8.63, "B2GP-PLYP-D3(BJ)": 8.45, "CCSD(T)": 8.82}, "Hartree–Fock_orbitals_[binding_eV,kinetic_eV,electrons]": [[11.3, 18.6, 2], [11.4, 26.8, 1], [12.0, 18.1, 2], [12.2, 24.7, 1], [12.3, 18.5, 3], [12.4, 17.4, 3], [12.9, 29.2, 1], [13.2, 25.6, 2], [13.4, 31.8, 1], [13.8, 23.8, 1], [14.1, 19.7, 1], [17.9, 124.2, 2, "moved to the ionisation energy"], [28.2, 14.4, 6], [55.6, 75.0, 1], [57.4, 74.5, 2], [61.7, 75.5, 2], [63.1, 75.6, 1], [90.0, 41.1, 1], [94.5, 41.4, 1]], "BEB_cross_section_Å²": {"10 eV": 0.0284, "12 eV": 0.266, "15 eV": 2.63, "20 eV": 6.6, "30 eV": 11.1, "50 eV": 14.4, "70 eV": 14.7, "100 eV": 14.0, "200 eV": 10.8, "500 eV": 6.22, "1000 eV": 3.75}, "its_peak": {"eV": 66, "Å²": 14.7}, "BEB_rate_coefficient_for_Maxwellian_electrons_m³_per_s": {"kT = 2 eV": {"value": 3.5e-16, "with_the_methods'_highest_and_lowest_ionisation_energies": [3.5e-16, 4e-16]}, "kT = 3 eV": {"value": 3.2e-15, "with_the_methods'_highest_and_lowest_ionisation_energies": [3.2e-15, 3.5e-15]}, "kT = 5 eV": {"value": 2.2e-14, "with_the_methods'_highest_and_lowest_ionisation_energies": [2.2e-14, 2.3e-14]}, "kT = 10 eV": {"value": 1.1e-13, "with_the_methods'_highest_and_lowest_ionisation_energies": [1.1e-13, 1.2e-13]}}, "on_G₀W₀'s_levels": {"G₀W₀_levels_[binding_eV,kinetic_eV,electrons,make-up]": [[9.7, 64.0, 1, "72% Br 4p, 27% V 3d"], [10.3, 86.6, 1, "58% V 3d, 31% Br 4p"], [10.7, 19.0, 2, "100% Br 4p"], [11.3, 19.4, 2, "94% Br 4p"], [11.6, 18.0, 3, "96% Br 4p"], [11.7, 20.2, 1, "92% Br 4p"], [11.7, 22.7, 2, "89% Br 4p"], [11.8, 18.1, 1, "97% Br 4p"], [12.0, 85.6, 1, "71% V 3d, 28% Br 4p"], [12.3, 31.0, 2, "80% Br 4p"], [12.4, 39.7, 1, "69% Br 4p, 28% V 3d"], [12.5, 34.3, 1, "73% Br 4p, 20% V 3d"], [13.1, 21.1, 1, "82% Br 4p"], [13.3, 54.3, 1, "56% Br 4p, 36% V 3d"], [24.2, 14.7, 6, "92% Br 4s"], [48.7, 74.2, 1, "100% V 3p", "DFT's"], [50.1, 73.7, 2, "99% V 3p", "DFT's"], [52.1, 74.6, 3, "99% V 3p", "DFT's"], [77.4, 40.7, 1, "99% V 3s", "DFT's"], [79.7, 40.9, 1, "99% V 3s", "DFT's"]], "BEB_cross_section_Å²": {"10 eV": 0.011, "12 eV": 0.555, "15 eV": 3.42, "20 eV": 7.48, "30 eV": 12.3, "50 eV": 15.6, "70 eV": 15.9, "100 eV": 15.1, "200 eV": 11.6, "500 eV": 6.67, "1000 eV": 4.01}, "its_peak": {"eV": 65, "Å²": 15.9}, "BEB_rate_coefficient_for_Maxwellian_electrons_m³_per_s": {"kT = 2 eV": 4.6e-16, "kT = 3 eV": 4e-15, "kT = 5 eV": 2.6e-14, "kT = 10 eV": 1.3e-13}, "agreement": "Its first level, at 9.74 eV, is 3% above ωB97M-V's vertical ionisation energy without its spin–orbit shift. Its peak is 8% above that on Hartree–Fock's levels, and its rate at kT = 3 eV is 24% above theirs."}, "in_ωB97M-V": {"dipole_moment_D": 0.43, "mean_polarisability_Å³": "It has no value, since the dipole didn't change linearly with the field."}, "atoms_in_ωB97X-D3(BJ)_Å": "V 0.000 0.000 0.000; Br 1.129 -1.296 -1.529; Br 0.075 2.278 -0.313; Br -1.135 -0.935 1.759", "notes_on_the_results": {"doubts": ["ωB97M-V is 0.64 eV from CCSD(T) for the vertical ionisation energy, so the main value is unsure.", "CCSD(T) is unsure, since its triples move it by 1.05 eV for the vertical ionisation energy.", "In B2GP-PLYP-D3(BJ), VBr3 slid away from the electronic state that it started in.", "In the reference determinant of B2GP-PLYP-D3(BJ), VBr3⁺ at the neutral's structure is a mixture of spins (⟨S²⟩ is 0.91, against 0.75 for a pure doublet), which makes B2GP-PLYP-D3(BJ) less sure."]}, "run_times": ["ωB97X-D3(BJ) relaxations of a neutral species, with its vibrations, and its single points in four functionals and with spin–orbit coupling, and its ions at that structure, its Hartree–Fock orbitals and its dipole in small fields, in PySCF (4 atoms): 2,724 s on 4 vCPUs (AMD EPYC).", "ωB97X-D3(BJ) single points of a neutral and its cation, with the neutral's Hartree–Fock orbitals and G0W0 levels, in PySCF (4 atoms): 236 s on 4 vCPUs (AMD EPYC)."]}